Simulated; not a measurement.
{"formula": "Ba2AgAlS4", "space_group": "P2_1/c", "property": "lattice thermal conductivity", "of": {"temperature_K": 600}, "method": {"name": "the phonons' Boltzmann equation with three-phonon, four-phonon and isotope scattering, and wave-like tunnelling between branches, on forces from r²SCAN+rVV10", "program": "The DFT code, phono3py 4.13 and FourPhonon 1.3, with our own scripts for the force constants", "known_error": "In our tests near 300 K, some in PBEsol, crystals that were too anharmonic for this method or had imaginary modes came out at 0.3 to 4 times the measured value."}, "notes": ["The crystal is taken as perfectly ordered, and any mixing of its elements on one kind of site, as in a solid solution, would usually lower the conductivity, and greatly if their masses differ widely.", "An element's sites are numbered in the order in which the structure lists them.", "Wavevectors q are in the reciprocal axes of the conventional cell.", "The remaining notes are on the crystal's structure and ground state.", "r²SCAN+rVV10 puts Cu's and Ag's filled d levels too high, so such a compound's gap is typically 0.6 to 1.1 eV too narrow, and can close."], "caution": "Some of these results are doubtful; see the notes after them.", "structure": {"cell": {"a": 8.248, "b": 7.039, "c": 14.563, "beta": 106.54}, "sites": [["Ag", "4e", 0.1877, 0.2322, 0.1246], ["Ba", "4e", 0.0612, 0.2186, 0.3765], ["Ba", "4e", 0.4422, 0.715, 0.1363], ["Al", "4e", 0.3048, 0.7357, 0.3645], ["S", "4e", 0.1247, 0.7432, 0.9569], ["S", "4e", 0.2444, 0.5304, 0.755], ["S", "4e", 0.2525, 0.018, 0.7686], ["S", "4e", 0.4216, 0.2423, 0.5467]], "relaxed_in": "r²SCAN+rVV10", "starting_structure": "a guess, made by putting other elements into another crystal's structure, and relaxing or resizing it with learned potentials"}, "values": {"conductivity_W_per_m_K": null}, "ground_state": {"method": "r²SCAN+rVV10", "program": "dft", "energy_above_hull_meV_per_atom": 0, "magnetic_order": "none"}, "notes_on_the_results": {"notes": ["The conductivity isn't settled, since at 600 K the calculated widths of its phonons are on average 12.2% of their frequencies, and we trust this perturbation theory only up to 8%. The fitted force constants give no imaginary phonon.", "The solution itself came to 0.49 W/(m K), as a mean over directions. That and the figures below may be far off, and count as no values. In our tests, crystals that were too anharmonic mostly came out at 0.4 to 0.9 times their measured conductivities, but CuI at 4 times. The force constants were fitted to the forces in 70 randomly displaced supercells, with Born charges found by perturbation theory with r²SCAN.", "By direction, the solution came to 0.57 W/(m K) along a, 0.42 along b and 0.51 along c, and its principal values are 0.42, 0.49 and 0.57. The lowest lies along b.", "The heat capacity is 1.60 MJ/(m³ K). In displacements as large as classical thermal motion's, the cubic forces are 29% of the harmonic ones. The strongest bonds set that figure, which says little of a loosely held atom. Over all the modes, most of which carry little heat, the phonons' widths are on average 12.2% of their frequencies. Four-phonon collisions make 31% of the scattering of those that carry the heat.", "Half of the heat is carried by phonons below 31 cm⁻¹, and nine tenths below 178, in a spectrum that reaches 486 and whose widest gap runs from 288 to 350. Half is carried by free paths of over 7.6 nm, in modes that hold 0.42% of the heat capacity. Half is carried by phonons that are faster than 2.0 km/s, and half by those that live longer than 3.2 ps. These medians follow whichever modes still carry the heat, so more scattering can raise them.", "By frequency, in steps of 50 cm⁻¹ from zero, the shares of the heat are 74, 11, 2, 4, 1, 0, 0, 0 and 4%, with 2% above 450. By branch, counted from the lowest at each wavevector, the first 6 carry 17, 24, 13, 18, 1 and 0%, and the other 90 together 27%.", "These are the 8 modes with the largest shares of the heat on this mesh of 147 wavevectors, each with its number of equivalent wavevectors, its frequency, speed and lifetime, and their joint share: branch 2 at q = (1/7, 0, −1/3), ×2, 20 cm⁻¹, 2.3 km/s, 20 ps, 5.8%; branch 4 at q = (0, 0, 1/3), ×2, 36 cm⁻¹, 4.1 km/s, 4.3 ps, 4.2%; branch 4 at q = (1/7, 0, 0), ×2, 30 cm⁻¹, 4.5 km/s, 5.3 ps, 4.2%; branch 2 at q = (1/7, 0, 0), ×2, 16 cm⁻¹, 2.6 km/s, 15 ps, 4.2%; branch 3 at q = (0, 0, 1/3), ×2, 22 cm⁻¹, 2.6 km/s, 10 ps, 3.9%; branch 2 at q = (0, 1/7, 0), ×2, 15 cm⁻¹, 2.1 km/s, 14 ps, 3.1%; branch 1 at q = (1/7, 0, 0), ×2, 13 cm⁻¹, 2.1 km/s, 15 ps, 2.8%; branch 4 at q = (1/7, 1/7, 0), ×4, 36 cm⁻¹, 3.5 km/s, 2.5 ps, 2.5%. The modes nearest Γ also stand for the longer waves that the mesh misses, so their shares, and those of the lowest frequencies, depend on the mesh. The four-phonon rates are sampled at random, so the lifetime and share of a mode that is scattered mostly that way can be far off.", "It would be 29% higher without four-phonon scattering, the same with one isotope of each element, and the same by relaxation times, which treat every collision as resisting the flow. Tunnelling between modes gives 47% of it, or 0.23 W/(m K), which is left out of the shares of the heat above. Our own correction for the longest sound waves, which phono3py's mesh samples poorly, gives 10% of the conductivity. In grains of 100 nm, whose walls scatter every phonon, it is 0.46 W/(m K), or 94% as much. That includes 0.23 W/(m K) of tunnelling, which was calculated again with the walls' scattering added to the modes' widths. Of the heat in those grains, tunnelling aside, half is carried below 35 cm⁻¹ and nine tenths below 187, and the lowest three branches carry 51%. With tunnelling, the conductivity within such a grain is 0.52 W/(m K) along a, 0.41 along b and 0.47 along c. Tunnelling isn't calculated again for the mean values without four-phonon scattering and with one isotope of each element, but is held at 0.23 W/(m K).", "By the fitted force constants, the lowest optical mode at Γ is 21 cm⁻¹, moving the atoms mostly along b, with 67% of its kinetic energy on Ba (37% on Ba2 and 30% on Ba1), 19% on Ag and 12% on S; and the lowest mode of the waves that double the cell, at q = (0, 0, 1/2), is 17 cm⁻¹, moving the atoms mostly along b, with 59% of its kinetic energy on Ba (31% on Ba2 and 28% on Ba1), 21% on Ag and 16% on S. Under 40 cm⁻¹ the fit can be off by tens of cm⁻¹, and can hide a weak instability. A mode can be low because its atoms are heavy, so these shares needn't show which atom is held most loosely.", "At 600 K its phonons are strongly damped. Heat then also shifts their frequencies, which is left out, and can change the value by a third or more.", "A separate calculation of its harmonic spectrum, by frozen waves, found no imaginary mode at its own wavevectors."]}, "run_times": {"this_property": ["Drawing of randomly displaced supercells: 3 s on 4 vCPUs (AMD EPYC).", "r²SCAN+rVV10 single point, 74 runs: from 9 s (96 atoms, 2 k-points) to 4.3 min (160 atoms, 2×2×2 k-mesh) on 16 vCPUs, summing to 60 min.", "r²SCAN DFPT permittivity and Born charges with their ground state (32 atoms, 24 k-points, further k-points of its own for the field's response): 2.0 min on 16 vCPUs (Intel Xeon).", "phono3py and FourPhonon, phonon Boltzmann transport with three-phonon scattering and randomly sampled four-phonon processes, after a fit of force constants to given forces (32 atoms, 147 three-phonon q-points): 10 min on 16 vCPUs (AMD EPYC).", "Together these used 19 vCPU-hours."]}}